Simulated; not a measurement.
{"formula": "PtSi", "space_group": "Pnma", "property": "dilute substitutional solute", "of": {"solute": "Fe"}, "method": {"name": "r²SCAN supercell, relaxed in a fixed cell and corrected for its strain", "program": "dft", "known_error": "In pure non-magnetic metals, plain r²SCAN missed 22 measured heats of solution by 0.13 eV on average and up to 0.5, 32 changes of volume by 0.6 Å³ and up to 3.8, with transition metals' the worst, and 18 bindings with a vacancy by 0.07 eV and up to 0.2, and all three heats at saturation were 0.3 to 0.7 eV too high; no compound was checked."}, "notes": ["One atom of Fe took the place of one of Pt or Si in a supercell of 64 atoms that repeats every 10.9 Å, and the atoms were relaxed in the fixed cell. Each of two unlike sites was calculated.", "No site between the atoms was calculated. Each relaxation kept its starting symmetry, so a lower form with less would have been missed. Zero-point motion and the entropy of vibrations are left out.", "The values leave out spin–orbit coupling."], "structure": {"cell": {"a": 5.616, "b": 3.61, "c": 5.95}, "sites": [["Pt", "4c", 0.0069, 0.25, 0.1938], ["Si", "4c", 0.3223, 0.25, 0.9176]], "relaxed_in": "r²SCAN", "starting_structure": "a measured one from the Crystallography Open Database"}, "values": {"replaces": "Pt", "heat_of_solution_from_its_element_eV": -0.71, "chemical_potential_of_the_replaced_atom_for_that_heat_from_its_element_eV": -1.38, "heat_of_solution_at_saturation_eV": -0.16, "change_of_volume_Å3_per_solute_atom": -6.9, "solute_moment_μB": 0.8}, "ground_state": {"method": "r²SCAN", "program": "dft", "energy_above_hull_meV_per_atom": 0, "magnetic_order": "none"}, "notes_on_the_results": {"notes": ["Its heat of solution on Pt is −0.71 eV, counted from ferromagnetic bcc Fe (space group Im-3m), so dissolving it gives off heat. That is for the growth of the host that favours the solute most, with a chemical potential, counted from the element at 0 K, of −1.38 eV for Pt, in equilibrium with elemental Si. It would be 0.28 eV on Si, in the growth that favours each. At saturation the heat on Pt is −0.16 eV, with chemical potentials, counted from the elements at 0 K, of −0.16 eV for Fe and −0.99 eV for Pt, in equilibrium with solid FeSi from the Materials Project. With little or no cost even then, it may dissolve far beyond the dilute limit, or form a compound that isn't listed. r²SCAN puts the magnetic metal Fe too low in energy beside many of its compounds, so a heat that is counted from it may be some tenths of an eV too high, above all where the solute loses its moment.", "Relaxing moves the nearest atoms: 6 Si by 0.13 Å inwards on average; 2 Pt by 0.03 Å inwards on average. By the cell's stress and the host's bulk modulus, each atom of Fe would shrink the crystal by 6.9 Å³, or 46% of a mean atom's volume. For the fixed cell's strain, 0.02 eV has been taken off its energy there. The Fe has a moment of 0.82 μB. A real solute's may fluctuate or be screened, which this calculation can't show, and its size and heat depend on it."]}, "run_times": {"this_property": ["Choice of a supercell: 3 s on 16 vCPUs (Intel Xeon).", "r²SCAN single point, 3 runs (8 atoms, 1,152 k-points): 19 to 21 s each on 4 vCPUs (AMD EPYC), summing to 59 s.", "r²SCAN single point, 4 runs (64 atoms, spin-polarised): from 76 s (16 k-points) to 9.6 min (144 k-points) on 16 vCPUs (AMD EPYC), summing to 19 min.", "r²SCAN relaxation in a fixed cell, 6 runs (64 atoms, 16 k-points): from 38 s (4 steps) to 4.1 min (spin-polarised, 11 steps) on 16 vCPUs (AMD EPYC), summing to 10 min.", "Together these used 7.9 vCPU-hours.", "Its runs, timed or not, include those on the perfect crystal, but not any shared ones behind its elements' energies and its competing phases."]}}